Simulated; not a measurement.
{"formula": "Sr4Sn3O10", "space_group": "I4/mmm", "property": "infrared spectrum", "method": {"name": "r²SCAN, from the harmonic vibrations at Γ and the Born charges", "program": "dft", "known_error": "In our tests of r²SCAN on 200 measured infrared and Raman lines of 41 crystals, half of the frequencies were within 1.6% and nine in ten within 7%, soft ones worst, but no intensity was compared with a measurement."}, "notes": ["By symmetry, the optical modes are 6A1g + B1g + 7Eg, seen in Raman spectra alone; 7A2u + 9Eu, seen in infrared spectra alone; and 2B2u, seen in neither.", "The lines are at their harmonic, transverse frequencies. Stability away from Γ wasn't calculated. Only some are described one by one, mostly the strongest. Intensities are areas, averaged over directions and for a mole of the formula as it's written. A relative one has the largest as 100, and is null where symmetry forbids the line. Brackets give the direction of the field that is absorbed. Only the main shares of the kinetic energy are given. A line with no motion named may still stretch bonds.", "The values leave out spin–orbit coupling.", "The remaining notes are on the crystal's structure and ground state.", "The gap in r²SCAN is typically 20 to 30% too narrow, by our tests."], "caution": "Some of these results are doubtful; see the notes after them.", "structure": {"cell": {"a": 4.063, "c": 28.777}, "sites": [["Sr", "4e", 0, 0, 0.2963], ["Sr", "4e", 0, 0, 0.4304], ["Sn", "2a", 0, 0, 0], ["Sn", "4e", 0, 0, 0.1416], ["O", "4c", 0, 0.5, 0], ["O", "4e", 0, 0, 0.0706], ["O", "4e", 0, 0, 0.2127], ["O", "8g", 0, 0.5, 0.14]], "relaxed_in": "r²SCAN", "starting_structure": "a calculated one from the Open Quantum Materials Database"}, "values": {"infrared_active_lines": 16, "strongest_line_cm-1": 248, "its_intensity_km_per_mol": 2782, "total_intensity_km_per_mol": 12175, "highest_polar_longitudinal_frequency_cm-1": 783, "lines": [{"frequency_cm-1": 64, "symmetry": "Eg", "relative_intensity": null, "raman_active": true, "kinetic_energy": "Sr 65%, Sn 27%"}, {"frequency_cm-1": 93, "symmetry": "Eu (⊥ c)", "relative_intensity": 58, "raman_active": false, "kinetic_energy": "Sr 49%, O 31%, Sn 21%"}, {"frequency_cm-1": 124, "symmetry": "A2u (∥ c)", "relative_intensity": 18, "raman_active": false, "kinetic_energy": "Sr 72%"}, {"frequency_cm-1": 248, "symmetry": "Eu (⊥ c)", "relative_intensity": 100, "raman_active": false, "kinetic_energy": "O 65%, Sn 33%"}, {"frequency_cm-1": 281, "symmetry": "A2u (∥ c)", "relative_intensity": 52, "raman_active": false, "kinetic_energy": "O 64%, Sn 34%"}, {"frequency_cm-1": 608, "symmetry": "A2u (∥ c)", "relative_intensity": 48, "raman_active": false, "kinetic_energy": "O 94%", "motion": "stretches Sn–O"}, {"frequency_cm-1": 701, "symmetry": "Eu (⊥ c)", "relative_intensity": 92, "raman_active": false, "kinetic_energy": "O 94%", "motion": "stretches Sn–O"}, {"frequency_cm-1": 703, "symmetry": "Eu (⊥ c)", "relative_intensity": 25, "raman_active": false, "kinetic_energy": "O 94%", "motion": "stretches Sn–O"}, {"frequency_cm-1": 739, "symmetry": "A2u (∥ c)", "relative_intensity": 17, "raman_active": false, "kinetic_energy": "O 94%", "motion": "stretches Sn–O"}, {"frequency_cm-1": 762, "symmetry": "A1g", "relative_intensity": null, "raman_active": true, "kinetic_energy": "O 96%", "motion": "stretches Sn–O"}], "all_absorbing_lines_cm-1": [66, 93, 112, 124, 147, 189, 201, 224, 237, 248, 281, 406, 608, 701, 703, 739], "their_relative_intensities": [2, 58, 9, 18, 7, 1, 4, 4, 3, 100, 52, 0, 48, 92, 25, 17]}, "ground_state": {"method": "r²SCAN", "program": "dft", "energy_above_hull_meV_per_atom": 20, "magnetic_order": "none"}, "notes_on_the_results": {"notes": ["The second strongest line, at 701 cm⁻¹, is 92% as strong as the strongest, so a small error could make them change places.", "The Born charges, as means over directions and each element's atoms, are 2.50 for Sr, 4.18 for Sn and −2.26 for O."]}, "run_times": {"this_property": ["r²SCAN DFPT Γ-point phonons, permittivity and Born charges with their ground state (17 atoms, 49 k-points, 128-point k-mesh for the field's response in a reduced basis): 11 min on 16 vCPUs (AMD EPYC)."]}}